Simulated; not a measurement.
{"material": "amorphous InGaZnO₄", "defect": "interstitial Mg", "method": "These results are calculated by density functional theory, in the hybrid HSE06 unless a key names another functional. The film is modelled by 6 periodic cells, with no surface, which were chosen from 8 for a low energy and a wide gap. First the learned potential PET-MAD-S 1.6 quenched them from the melt at about 60 K/ps, with springs to keep hot anions from pairing. r²SCAN then aged each by keeping whichever of over 100 local disturbances lowered it, and r²SCAN+rVV10 relaxed it to zero stress. Plain r²SCAN then relaxed its atoms once more. Each site is a random hollow of a cell. The film only relaxes about the defect, and isn't melted or annealed with it, so an impurity that was there during growth may be bonded otherwise. The search can move the defect by a bond or more, and to another place at each charge. Our plane-wave PAW DFT code relaxed each charge at fixed volume and spin, first in r²SCAN (500 eV) from distorted starts and from the neighbouring charges' structures, and then in HSE06 (450 eV) from the best of those, at the k-point (¼, ¼, ¼), with Γ too for the band edges. Spin–orbit coupling and zero-point motion are left out. Charged cells have Kumagai and Oba's correction, and vertical levels that of Gake et al., both in our own code, with the film's dielectric constants from perturbation theory in r²SCAN, at Γ in one to three of its cells.", "known_error": "In our tests, mostly on vacancies, H and main-group guests in oxides and nitrides, a site's thermodynamic level in HSE06 moved by 0.05 eV in VASP at the same structures (root mean square), by 0.2 in a cell four times as large, and by 0.2 with 60% more starts, which moved a mean of six sites by 0.1. Most hardly moved, and a few by 1 eV or more. Those starts moved HSE06's vertical levels by 0.4 eV, and formation energies in both HSE06 and r²SCAN by 0.2, apart from two sites in Si₃N₄. Where we compared them, HSE06's gaps of such cells lay from about 1.5 eV under measured ones (SiO₂ and AlN) to about 1 over (Nb₂O₅), so whether a level near an edge is in a real film's gap isn't settled.", "check_against_measurements": "In HSE06, eleven vertical levels in amorphous oxides were 0.9 eV from measured absorption, photoemission and detrapping energies (root mean square), which misses our bar of 0.6, though an absorption also has the attraction that these leave out. The error in a change was 1.2 eV, against 2.1 for predicting none. HSE06's thermodynamic levels in two silicate glasses failed against redox potentials in melts: under 80% of pairs were in order, and changes were worse than predicting none. A melt compensates each charge and these cells don't, and the errors follow the defect's charge, by about 1 eV for each unit.", "definitions": "A level is the Fermi level at which two relaxed charges are equal in energy, whatever barrier lies between them. A vertical level keeps the atoms of its first charge, and has no attraction between electron and hole. Each method's edges are its own highest filled and lowest empty levels of the same cell with nothing added. They can be tail states, and they and the film's own traps can lie on the miscoordinated atoms that a fast quench leaves. U is the level at which a charge gains an electron less that at which it loses one. It is given only at sites where every carrier is on or beside the defect, and the spin on the Mg changes in both steps with no bond between anions made or broken, so its mean needn't be the difference of the mean levels. A carrier counts as spread if under about half of it lies in a sphere of 15 atoms' volume. So small a cell can't hold a shallow, hydrogen-like state. A state with no unpaired electron is spin-restricted. Each method has its own state of each charge, which is the lowest that it found, except that one with a spread carrier has to be 0.7 eV lower to count, and one with a carrier trapped elsewhere 0.5 eV. Charges that weren't tried can be lower, as the film itself can trap further carriers. A bond is any contact within 0.45 Å of the covalent radii's sum that no third atom bridges at over 80°. Formation energies have the Fermi level at the method's own valence edge, and exchange atoms with hcp Mg. They leave out what the glass itself gained, where undoing the defect shows a gain. If the Mg held all the change, its formal valence would be the charge. An atom's spin or share is that in its Voronoi cell.", "charges_tried": ["+2", "+1", "0"], "site": "4 of 6", "place_angstrom": [2.25, 4.34, 4.04], "the_host_cells_atoms_by_number_of_bonds_in_r2scan": {"Ga": {"4": 9, "5": 5, "6": 1}, "In": {"5": 5, "6": 10}, "O": {"3": 24, "4": 36}, "Zn": {"4": 11, "5": 4}}, "structure_before_relaxing_made_from_the_r2scan_host": {"lattice_angstrom": [[10.903, -0.011, -0.027], [-0.012, 10.698, -0.102], [-0.027, -0.1, 10.955]], "positions_angstrom": {"Ga1": [5.69, 5.49, 4.15], "Ga2": [9.83, 1.01, 4.79], "Ga3": [9.52, 4.23, 11.1], "Ga4": [4.11, -0.54, 3.29], "Ga5": [3.78, 9.61, 0.17], "Ga6": [2.34, 6.7, 9.95], "Ga7": [9.78, 8.36, 5.24], "Ga8": [8.16, 7.44, -0.08], "Ga9": [10.02, 4.22, 5.88], "Ga10": [1.46, 1.82, 6.13], "Ga11": [1.55, 4.39, 7.52], "Ga12": [-0.01, 6.71, 0.47], "Ga13": [7.14, 2.9, 5.71], "Ga14": [5.01, 8.21, 5.47], "Ga15": [5.27, 1.11, 8.09], "In16": [8.59, 1.51, 8.51], "In17": [2.72, 9.09, 8.07], "In18": [6.26, 4.55, 12.26], "In19": [7.21, 10.22, 10.59], "In20": [3.75, 6.66, 1.92], "In21": [1.58, 0.93, 1.96], "In22": [7.14, 10.53, 5.3], "In23": [9.68, 1.56, 0.81], "In24": [7.26, 4.57, 8.95], "In25": [11.16, 9.44, 10.3], "In26": [0.88, 8.36, 2.6], "In27": [9.12, 5.59, 3.28], "In28": [4.13, 5.8, 7.1], "In29": [4.2, 4.17, -1.23], "In30": [3.87, 2.98, 3.33], "O31": [9.85, 7.59, 10.16], "O32": [3.21, 2.49, 10.66], "O33": [10.76, 5.06, 7.33], "O34": [8.02, 0.63, 1.49], "O35": [9.54, 3.87, 1.92], "O36": [7.96, 1.67, 4.49], "O37": [6.08, 3.6, 10.45], "O38": [9.01, 0.54, 6.68], "O39": [3.69, 0.23, 8.37], "O40": [5.23, 7.38, 3.78], "O41": [9.3, 10.7, 9.89], "O42": [10.69, 9.85, 1.39], "O43": [1.63, 2.57, 7.81], "O44": [3.7, 7.79, 6.78], "O45": [4.45, 4.93, 2.85], "O46": [3.91, 9.66, 4.97], "O47": [2.21, 10.51, 0.02], "O48": [7.72, 8.63, 1.25], "O49": [5.56, 3.63, 4.93], "O50": [2.52, 4.99, 6.0], "O51": [9.61, 8.48, 7.1], "O52": [2.04, 9.99, 3.12], "O53": [8.32, 4.37, 5.25], "O54": [5.74, 2.71, 2.07], "O55": [2.07, 6.73, 3.03], "O56": [0.3, 5.04, -0.19], "O57": [-0.04, 4.95, 4.36], "O58": [3.71, 8.11, 9.82], "O59": [3.05, 5.4, 11.16], "O60": [10.59, 1.43, 3.07], "O61": [8.25, 6.23, 7.98], "O62": [0.65, 8.06, 4.85], "O63": [8.11, 5.48, 10.88], "O64": [6.79, 0.59, 8.94], "O65": [1.24, 7.59, 8.7], "O66": [5.65, 6.68, 0.85], "O67": [0.68, 2.01, 0.3], "O68": [3.73, 1.06, 2.41], "O69": [1.96, 3.17, 2.44], "O70": [5.79, 6.15, 5.9], "O71": [6.55, 8.85, 6.33], "O72": [7.79, 3.18, 7.49], "O73": [5.41, 5.67, 8.77], "O74": [10.7, 2.55, 5.58], "O75": [2.7, 5.26, 8.66], "O76": [1.02, 10.36, 8.58], "O77": [4.71, 2.93, 8.02], "O78": [8.9, 2.84, 10.13], "O79": [7.13, 5.43, 2.98], "O80": [0.73, 0.15, 5.84], "O81": [7.06, 8.27, 9.62], "O82": [9.15, 9.87, 4.26], "O83": [2.93, 2.13, 5.09], "O84": [6.08, 10.27, 3.39], "O85": [8.66, 7.05, 4.75], "O86": [10.09, 7.01, 2.05], "O87": [5.94, 1.32, 6.31], "O88": [4.17, 8.82, 1.79], "O89": [1.47, 7.77, 0.44], "O90": [5.23, 10.69, 0.02], "Zn91": [7.69, 8.19, 7.76], "Zn92": [10.29, 6.86, 8.16], "Zn93": [1.55, 6.1, 4.72], "Zn94": [0.2, 3.35, 3.21], "Zn95": [1.78, 3.77, 0.58], "Zn96": [10.51, 10.23, 7.29], "Zn97": [5.43, 7.18, 9.97], "Zn98": [4.33, 2.7, 6.2], "Zn99": [8.96, 9.74, 2.29], "Zn100": [1.98, 9.57, 5.04], "Zn101": [7.74, 6.07, 6.13], "Zn102": [6.83, 1.35, 2.84], "Zn103": [2.18, 1.23, 9.48], "Zn104": [4.72, 1.74, 0.7], "Zn105": [6.16, 8.3, 2.34], "Mg106": [2.25, 4.34, 4.04]}}, "gap_in_hse06_ev": 2.78, "gap_in_r2scan_ev": 1.63, "levels": [{"charges": "+2/+1", "above_valence_edge_in_hse06_ev": null, "below_conduction_edge_in_hse06_ev": null, "notes_on_hse06": ["Here there is no value, as a carrier is spread over the cell at charge +1."]}, {"charges": "+1/0", "above_valence_edge_in_hse06_ev": null, "below_conduction_edge_in_hse06_ev": null, "notes_on_hse06": ["Here there is no value, as a carrier is spread over the cell at charge +1."]}, {"charges": "+2/0", "above_valence_edge_in_hse06_ev": 3.12, "below_conduction_edge_in_hse06_ev": -0.34, "above_valence_edge_in_r2scan_ev": 2.18, "notes_on_hse06": ["Here it lies above the conduction edge, so charge 0 is at best metastable.", "Here a carrier lies mainly on the film's atoms beyond the defect's first neighbours at charge 0, in a trap that the film has anyway or that the defect made."]}], "states_in_hse06": [{"charge": "+2", "unpaired_electrons": 0, "lowest_of_the_charges_tried_at_fermi_levels": "throughout the gap", "formation_energy_in_r2scan_ev": -6.47, "correction_included_in_hse06_ev": 0.72, "bonds_of_the_added_Mg": "O at 1.97, O at 1.98, O at 2.03, O at 2.11, O at 2.17 Å", "unpaired_electrons_tried_in_either_method": [0], "starts": {"HSE06": 1, "r²SCAN": 7}, "largest_force_ev_per_angstrom": 0.011, "relaxed_positions_of_atoms_that_moved_over_0.15_angstrom": {"In18": [6.47, 4.52, 12.18], "In21": [1.46, 0.73, 1.97], "In23": [9.65, 1.47, 0.53], "O35": [9.35, 3.87, 1.87], "O44": [3.49, 7.75, 6.62], "O45": [4.08, 4.96, 3.29], "O50": [2.44, 5.18, 5.98], "O55": [2.17, 6.8, 3.39], "O57": [0.0, 4.83, 4.22], "O60": [10.66, 1.32, 3.22], "O62": [0.6, 8.3, 4.94], "O67": [0.65, 2.07, 0.58], "O69": [1.94, 3.48, 2.58], "O74": [10.61, 2.57, 5.74], "O83": [2.85, 2.34, 5.11], "O89": [1.54, 7.67, 0.58], "Zn93": [1.99, 7.06, 5.4], "Zn94": [0.0, 3.2, 2.98], "Zn100": [2.01, 9.89, 4.99], "Mg106": [2.01, 4.9, 3.94]}}, {"charge": "+1", "unpaired_electrons": 1, "carriers": "some spread over the cell", "bonds_of_the_added_Mg": "O at 1.92, O at 2.03, O at 2.04, O at 2.10, O at 2.17 Å", "atoms_with_most_spin": [{"atom": "In17", "spin": 0.06, "from_the_added_atom_angstrom": 5.8, "bonds": "O at 2.05, O at 2.15, O at 2.17, O at 2.18, O at 2.28 Å"}], "unpaired_electrons_tried_in_either_method": [1], "starts": {"HSE06": 4, "r²SCAN": 11}, "largest_force_ev_per_angstrom": 0.021, "relaxed_positions_of_atoms_that_moved_over_0.15_angstrom": {"In18": [6.46, 4.52, 12.15], "In21": [1.44, 0.72, 2.03], "In23": [9.59, 1.64, 0.64], "In26": [0.77, 8.27, 2.78], "O35": [9.36, 3.82, 1.81], "O44": [3.59, 7.69, 6.67], "O45": [4.05, 5.03, 3.33], "O50": [2.37, 5.15, 6.0], "O55": [1.98, 6.69, 2.85], "O57": [-0.04, 4.84, 4.2], "O60": [10.62, 1.33, 3.22], "O62": [0.63, 8.11, 5.03], "O65": [1.34, 7.42, 8.3], "O67": [0.64, 2.08, 0.63], "O68": [3.59, 1.05, 2.45], "O69": [1.94, 3.56, 2.62], "O74": [10.65, 2.53, 5.72], "O78": [9.01, 2.91, 9.99], "O83": [2.87, 2.26, 5.13], "O89": [1.49, 7.82, 0.17], "Zn93": [1.57, 6.98, 6.34], "Zn94": [0.04, 3.21, 3.0], "Mg106": [1.97, 5.11, 3.93]}}, {"charge": "0", "unpaired_electrons": 0, "carriers": "some trapped elsewhere in the film", "formation_energy_in_r2scan_ev": -2.12, "bonds_of_the_added_Mg": "O at 1.92, O at 2.04, O at 2.05, O at 2.06, O at 2.23 Å", "shortest_new_or_shortened_unbridged_contacts_between_the_films_cations": ["In17–Zn100 at 2.68 Å"], "trapped_pairs": [{"what": "a pair of electrons", "mainly_on": [{"atom": "In17", "share": 0.25, "from_the_added_atom_angstrom": 5.8, "bonds": "O at 2.10, O at 2.31, O at 2.40, O at 2.52, Zn at 2.68, Zn at 2.92 Å"}, {"atom": "Zn100", "share": 0.12, "from_the_added_atom_angstrom": 4.7, "bonds": "O at 1.98, O at 1.99, O at 2.01, O at 2.19, In at 2.68 Å"}]}], "other_minima": [{"uncorrected_energy_over_this_in_hse06_ev": 0.64, "unpaired_electrons": 2, "carriers": "some away from the defect"}], "unpaired_electrons_tried_in_either_method": [0, 2], "starts": {"HSE06": 2, "r²SCAN": 31}, "largest_force_ev_per_angstrom": 0.035, "relaxed_positions_of_atoms_that_moved_over_0.15_angstrom": {"Ga6": [2.38, 6.76, 9.74], "Ga15": [5.33, 1.33, 8.24], "In17": [2.84, 9.45, 7.83], "In18": [6.44, 4.52, 12.11], "In21": [1.45, 0.7, 2.08], "In26": [0.81, 8.28, 2.86], "In28": [4.28, 5.46, 7.04], "O35": [9.4, 3.8, 1.82], "O39": [3.79, 0.48, 8.68], "O42": [10.76, 9.73, 1.53], "O44": [3.75, 7.44, 6.62], "O45": [4.08, 5.02, 3.3], "O46": [4.06, 9.61, 4.96], "O49": [5.58, 3.48, 4.87], "O50": [2.34, 5.12, 5.98], "O52": [2.06, 9.87, 3.29], "O55": [2.0, 6.68, 2.81], "O57": [-0.04, 4.86, 4.21], "O58": [3.72, 8.2, 9.67], "O62": [0.63, 8.05, 5.02], "O64": [6.81, 0.77, 9.11], "O65": [1.22, 7.32, 8.33], "O67": [0.68, 2.05, 0.6], "O68": [3.59, 1.05, 2.47], "O69": [1.93, 3.57, 2.66], "O70": [5.89, 5.96, 5.87], "O76": [0.95, 10.43, 8.73], "O77": [4.71, 3.15, 7.91], "O78": [9.03, 2.9, 10.03], "O79": [7.1, 5.26, 2.94], "O89": [1.5, 7.85, 0.16], "Zn93": [1.78, 7.12, 6.42], "Zn94": [0.05, 3.21, 3.09], "Zn98": [4.37, 2.46, 6.13], "Zn100": [2.08, 9.67, 5.27], "Mg106": [1.96, 5.15, 3.96]}}]}